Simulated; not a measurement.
{"fragment": "HCHO", "formula": "CH2O", "face": "Mo₃Si(110)", "about": "Part of a network of reactions for the thermal atomic layer deposition of Mo3Si on itself. The slab was cut from the crystal at rev-vdW-DF2's lattice (a = 4.891 Å), and is 6.7 Å thick, with its lowest 44% of atoms held and Si outermost. In rev-vdW-DF2 it had the lowest surface energy of 15 endings of 5 low-index faces that aren't polar, each in its smallest cell, at chemical potentials midway between those of the film's equilibria with its two neighbouring solids. In rev-vdW-DF2's tests of this slab with Cl, CO and an adatom, a finer k-mesh than the energies' moved an energy of adsorption by up to 0.008 eV (0.5%), a wider cell (where the site was the same) by 0.005 eV (0.3%), and more held layers by 0.05 eV (3.1%), where the percentages are of those energies' mean size.", "method": "Plane-wave PAW DFT. rev-vdW-DF2 made the structures and vibrations, from starts that learned potentials proposed, and r²SCAN+rVV10, optB88-vdW and RPBE are single points on those structures. optB88-vdW is close kin to rev-vdW-DF2, so their agreement shows little, and RPBE has no dispersion, so it binds large fragments too weakly. A star marks what is adsorbed. Each fragment is alone in its cell on a clean face, where a film that grows is crowded and rough. Energies are electronic, with no zero-point energy unless they say so. The slab is Mo48Si24, with its lowest 32 atoms held, in a cell of 1.35 nm² by 22.5 Å, with a dipole correction. Its k-mesh is 2×2 shifted for structures and 3×3 shifted for energies, which are extrapolated from a Gaussian smearing of 0.2 eV. Each energy had a search for lower electronic states. rev-vdW-DF2's also tested for a magnet, and the other methods have spin only where it found one. Free molecules and solids were relaxed in rev-vdW-DF2 too, in cells and meshes of their own, and each method has one cutoff for them and the slab. Atoms count as bonded within 1.22 times the sum of their covalent radii plus 0.1 Å, and hollows of different stacking aren't told apart. Wavenumbers are with the slab held still, so by the reduced mass the stretch of a bond to one of its atoms is too low, by up to about half where that atom is much the lighter.", "search": "The learned potential PET-MAD relaxed 40 starts, which were made by docking it at random sites. It then tried 16 changes to the lowest. Another learned potential relaxed 96 more starts. DFT relaxed 5 of the proposed structures.", "known_errors": ["Against 9 binding energies of H, O and small molecules on Ru, Rh and Ir, derived from measurements, the mean absolute error was 0.33 eV (29% of the mean size) in rev-vdW-DF2, 0.49 (43%) in r²SCAN+rVV10, 0.33 (29%) in optB88-vdW and 0.29 (25%) in RPBE. In rev-vdW-DF2, all of them were too strong. RPBE's error is mostly that of NH₃ and two alkanes, which it binds too weakly or not at all. In rev-vdW-DF2, 7 differences between them of over 0.2 eV (0.61 on average) were 25% off, and 100% had the right sign. So rev-vdW-DF2 missed our pass mark (0.2 eV and 25%, with differences under 50% off and 85% right in sign). Trends between faces are barely tested. No measured case had a halogen, a precursor or a large ligand, or was on Mo or a compound.", "A random 75 early fragments were searched again, about three times as hard and from another seed. In rev-vdW-DF2 that found a state over 0.1 eV lower (3% of a mean formation energy) in 6 of them, by at most 0.8 eV. The larger ones among them had had about 50 to 65 starts on PET-MAD, where later ones have 112."], "adsorption_energy_eV": {"reaction": "HCHO(g) → HCHO*", "rev-vdW-DF2": -1.3, "r²SCAN+rVV10": -1.38, "optB88-vdW": -1.31, "RPBE": -0.66, "range": "0.72 eV, 62% of their mean size (0.08 eV without RPBE)", "signs": "agree"}, "formation_energy_eV": {"reaction": "CH4(g) + H2O(g) → HCHO* + 2 H2(g)", "rev-vdW-DF2": 1.04, "r²SCAN+rVV10": 1.23, "optB88-vdW": 0.96, "RPBE": 1.71, "range": "0.75 eV, 61% of their mean size (0.27 eV without RPBE)", "signs": "agree"}, "desorption": {"about": "Whole, by detailed balance with an ideal gas, assuming that every collision sticks with no barrier, on 15 sites a nm². It may react sooner. The adsorbate's atoms vibrate harmonically on a rigid slab, with imaginary modes and those under 50 cm⁻¹ raised to that, which understates the entropy of what is loosely bound.", "°C": [200, 300, 400], "rev-vdW-DF2_zero_point_change_on_adsorbing_eV": 0.08, "free_energy_of_adsorption_at_10_Pa_eV": {"rev-vdW-DF2": [-0.01, 0.25, 0.5], "r²SCAN+rVV10": [-0.09, 0.17, 0.42], "optB88-vdW": [-0.01, 0.24, 0.5], "RPBE": [0.63, 0.89, 1.14]}, "log10_rate_constant_per_s": {"rev-vdW-DF2": [4.1, 6.3, 7.9], "r²SCAN+rVV10": [3.2, 5.6, 7.3], "optB88-vdW": [4.0, 6.3, 7.8], "RPBE": [10.9, 11.9, 12.6], "range": [7.7, 6.3, 5.3], "range_without_RPBE": [0.9, 0.7, 0.6]}}, "in_rev-vdW-DF2": {"bonded": "C to 1 Si; O to 1 Mo", "bonds_to_the_slab_Å": {"C1–Si(s)": [1.96], "O4–Mo(s)": [1.96]}, "own_bonds_Å": {"C1–H2": 1.11, "C1–H3": 1.11, "C1–O4": 1.41}, "bader_charge_e": -1.02, "bader_charges_e": {"C1": -0.08, "H2": 0.03, "H3": 0.03, "O4": -1.0}, "work_function_eV": {"clean": 4.7, "with_it": 4.72}, "d_band_centre_of_the_bonded_atoms_when_clean_eV": -0.28, "largest_move_of_a_slab_atom_Å": 0.21, "wavenumbers_cm-1": "118 165 188 460 516 673 938 1146 1166 1379 2871 2932", "poses_and_their_eV_above_it_on_the_structures_mesh": [["C to 1 Si; O to 1 Mo", 0.0], ["C to 1 Mo; O to 1 Mo and 1 Si", 0.02], ["C to 1 Mo and 1 Si; O to 1 Si", 0.05], ["C to 1 Si; O to 2 Mo", 0.3], ["C to 2 Mo and 1 Si; O to 1 Si", 0.31]], "structure_Å": "C1 0.00 0.00 1.79; H2 -0.62 -0.78 2.27; H3 0.09 0.87 2.46; O4 1.27 -0.52 1.47; Si(s) -0.83 0.53 0.09; Mo(s) 1.62 -0.46 -0.46"}, "run_times": ["a search for a fragment's poses with the learned potential PET-MAD (76 atoms): 158 s on 16 vCPUs (AMD EPYC).", "relaxations with a learned potential, and not DFT (76 atoms): 10 s on one shared H100.", "rev-vdW-DF2 relaxation of a slab, 6 runs (72 to 76 atoms): 31 to 180 s each on 16 vCPUs (AMD EPYC).", "rev-vdW-DF2 single point on a slab, with a search for lower electronic states, 4 runs (72 to 76 atoms): 19 to 451 s each on 16 vCPUs (AMD EPYC).", "r²SCAN+rVV10 single point on a slab, with a search for lower electronic states, 2 runs (72 to 76 atoms): 95 to 202 s each on 16 vCPUs (AMD EPYC).", "optB88-vdW single point on a slab, with a search for lower electronic states, 2 runs (72 to 76 atoms): 30 to 80 s each on 16 vCPUs (AMD EPYC).", "RPBE single point on a slab, with a search for lower electronic states, 2 runs (72 to 76 atoms): 39 to 74 s each on 16 vCPUs (AMD EPYC, Intel Xeon).", "rev-vdW-DF2 force constants of an adsorbate by finite differences in the DFT code (76 atoms): 505 s on 16 vCPUs (AMD EPYC)."]}